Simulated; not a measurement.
{"title": "On δ-ZnCl₂(100), Zn(C₂H₅)₂ hands one C₂H₅ to one Zn atom, and leaves with one of the surface's halogen atoms", "sort": "barrier of a ligand exchange", "process": "A model of a step in thermal atomic layer etching. Materials and reagents are varied systematically, so this pair needn't be a known or workable etch.", "equation": "Cl* + Zn(C₂H₅)₂ → C₂H₅* + ZnCl(C₂H₅)", "notation": "A star marks what is bound to the surface. Each gas is the one written molecule, though some would condense or form dimers, as those of Al and Ga do strongly.", "surface": "δ-ZnCl₂(100). The reacting atom is one of the top Zn atoms, chosen for its low coordination. It starts with 4 Cl as neighbours, of which no Cl is terminal. Only paths that hand the ligand to that atom were searched.", "series": [{"series": "On chlorides, heavier halides and chlorinated surfaces, Zn(C₂H₅)₂ hands one C₂H₅ to a metal atom, and leaves with one of the surface's halogen atoms", "what_changes": "the surface", "here": "δ-ZnCl₂(100)"}], "method": {"slab": "The slab was cut from the crystal, at r²SCAN+rVV10's lattice, as a stoichiometric and nonpolar one whose ending the learned potential PET-MAD chose. Both its sides were relaxed in r²SCAN+rVV10 before its lowest atoms were held. For this record DFT relaxed all but the 25 held atoms of the slab's 72 (Zn₂₄Cl₄₈), in a periodic cell of 14.26 by 14.26 Å at 64° (1.82 nm²) that is 27.5 Å high.", "dft": "Plane-wave PAW DFT, with a cutoff of 510 eV (around which the plane waves fade out), the Γ point alone, Gaussian smearing of 0.02 eV and a dipole correction. Each gas is one molecule in a box, at the same cutoff. Structures were converged on r²SCAN+rVV10's own forces, to 0.03 eV/Å unless a doubt says otherwise, by our optimiser, in which a learned potential only chooses the next point. Each energy is then a single point with a search for lower electronic states, magnetic ones included. The values in HSE06-D3(BJ), rev-vdW-DF2, RPBE and ωB97M-V are such single points on r²SCAN+rVV10's structures, and not those methods' own minima or saddles. RPBE has no dispersion term, so can put a state that dispersion binds, as it does a large adsorbed molecule, far too high.", "search": "Paths were searched with the potential PET-MAD (PET-MAD-S 1.6, learned from r²SCAN without spin), with D3(BJ) added. From 32 choices of reacting atoms it relaxed 246 poses with the bonds half made, tried to climb from 51 of them to saddles, and drove the bonds from 20 other starts, and found 41 paths, repeats included. The choices were of these sorts: Zn goes to a bridging Cl of the same Zn atom; Zn goes to a bridging Cl that isn't bonded to that Zn atom. 6 of the lowest paths were then tried in DFT. The record gives one that runs downhill from the gas if there is one, and otherwise the lowest, preferring those without side reactions. Each saddle has a negative curvature in DFT, and was followed down on both sides. A lower path, or another reaction altogether, may exist. Any barrier between the gas and the path's start wasn't searched for in DFT. Where a path's products lie above its saddle, it was ranked mostly by their energy in the potential. The potential also searched for deeper bound states, from about 30 starts in which the ligand had already passed. In r²SCAN+rVV10, none had a rise to the products over 0.1 eV above the path's largest.", "zero_point_terms": "They are harmonic, from the vibrations of 17 atoms at and around the reacting bonds, with all the others held. None is given for a value whose free molecule isn't wholly among those atoms.", "warnings": "The optimiser's points go through the program's interface for dynamics, which can warn of a trajectory's energy whenever the search jumps to an unrelated structure. A real change of electronic state at a given structure shows against its single point, and is then listed as a doubt."}, "known_errors": ["This sort missed our check against the temperatures at which chlorosilanes begin to exchange Cl for F on fluoride powders, which tests only an order. Over 14 cases, the path's highest point over the free reagent in r²SCAN+rVV10 put 16 of 22 like pairs (73%) in the measured order, where the mark was 75% and chance gives 50%. No other reagent or sort of surface was tested. Si(CH₃)₄, which doesn't react, lay above SiCl₄ on 5 of the 5 fluorides that have both values, where the mark was 5 of 6. No single step's measured barrier was found.", "A search with twice the effort and another seed led DFT to a highest saddle or a product over 0.1 eV lower in 8 of 28 repeated cases (by up to 1.19 eV), and to another sort of outcome in 3. On bare oxides alone, it found a lower one in 4 of 7. A finer k-mesh changed 14 cases' energies by 0.003 eV on average (0.4% of their mean size), and by at most 0.01.", "Molecules and crystals passed our check of the changes between like cases, against measured or tabulated enthalpies, which include the vibrations that these energies lack. r²SCAN+rVV10's mean errors, with their shares of the enthalpies' mean size, were 0.17 eV (5%) for 19 sublimations of halides, 0.10 eV (9%) for 13 gaseous dimers and adducts, 0.31 eV (33%) for 9 gas reactions that each exchange two to four F for Cl (half of it from InF₃ alone) and 0.33 eV (35%) for 4 reactions that form gaseous acetylacetonates. In the first two groups its values mostly lie above the enthalpies. On r²SCAN+rVV10's structures the four shares were 4, 8, 50 and 52% in HSE06-D3(BJ); 11, 10, 39 and 46% in rev-vdW-DF2; 43, 42, 41 and 53% in RPBE; 4, 5, 35 and 24% in ωB97M-V.", "Energies are electronic ones, extrapolated to no smearing, with no zero-point, thermal or entropy terms and no spin–orbit coupling. They hold for this slab and coverage, and the slab's size wasn't varied for this case."], "doubts": ["Some of these results are doubtful; see the notes after them."], "reacting_bonds": {"site_and_mechanism": "Zn goes to a bridging Cl of the same Zn atom", "bonds_to_form": ["C74–Zn21", "Zn73–Cl63"], "bonds_to_break": ["Zn73–C74"], "bonds_free_to_break_or_stay": ["Cl63–Zn21"]}, "outcome": "Two saddles were found on the path. The step's largest rise is from the adsorbed complex to the products apart.", "values": [{"quantity": "barrier", "definition": "The energy of saddle 2 less that of the adsorbed complex. It's the path's largest rise from a minimum to a later saddle. The path itself starts 0.07 eV above the latter, and no barrier between those two was calculated. Each method takes its own largest such value, among the sound states that it calculated, so in rev-vdW-DF2 and RPBE it's from the adsorbed complex to saddle 1.", "eV": {"r²SCAN+rVV10": 0.66, "HSE06-D3(BJ)": 0.77, "rev-vdW-DF2": 0.69, "RPBE": 0.73, "ωB97M-V": 0.81}, "agreement": "The slab's 4 methods with dispersion span 0.15 eV, or 23% of r²SCAN+rVV10's value.", "zero_point_term_to_add_eV": {"r²SCAN+rVV10": 0.02}}, {"quantity": "saddle's energy from the gas", "definition": "The energy of saddle 2 less that of the reactants apart. It's negative where the saddle lies below the gas's level. Each method takes its own largest such value, among the sound states that it calculated, so in RPBE it's from the reactants apart to saddle 1.", "eV": {"r²SCAN+rVV10": 0.12, "HSE06-D3(BJ)": 0.17, "rev-vdW-DF2": 0.24, "RPBE": 1.21, "ωB97M-V": 0.22}, "agreement": "The slab's 4 methods with dispersion agree on the sign, and span 0.12 eV, or 100% of r²SCAN+rVV10's value. RPBE, without dispersion, has the same sign as r²SCAN+rVV10."}, {"quantity": "reverse barrier", "definition": "The energy of saddle 1 less that of intermediate 2. It's the largest such rise on the way back from the path's end.", "eV": {"r²SCAN+rVV10": 0.18, "HSE06-D3(BJ)": 0.18, "rev-vdW-DF2": 0.18, "RPBE": 0.11, "ωB97M-V": 0.15}, "agreement": "The slab's 4 methods with dispersion span 0.03 eV, or 17% of r²SCAN+rVV10's value.", "zero_point_term_to_add_eV": {"r²SCAN+rVV10": -0.02}}, {"quantity": "largest rise", "definition": "Each method's own largest rise from one state to a later one, between the reactants and the products, among the states that it calculated. In r²SCAN+rVV10 it's from the adsorbed complex to the products apart.", "eV": {"r²SCAN+rVV10": 1.06, "HSE06-D3(BJ)": 1.16, "rev-vdW-DF2": 0.88, "RPBE": 1.21, "ωB97M-V": 1.13}, "agreement": "The slab's 4 methods with dispersion span 0.28 eV, or 26% of r²SCAN+rVV10's value."}, {"quantity": "adsorption energy", "definition": "The energy of the adsorbed complex less that of the reactants apart. It's negative where the gas binds, before it reacts. Only places near the reacting sites were searched.", "eV": {"r²SCAN+rVV10": -0.54, "HSE06-D3(BJ)": -0.61, "rev-vdW-DF2": -0.45, "RPBE": 0.48, "ωB97M-V": -0.6}, "agreement": "The slab's 4 methods with dispersion agree on the sign, and span 0.16 eV, or 30% of r²SCAN+rVV10's value. RPBE, without dispersion, has the opposite sign to r²SCAN+rVV10."}, {"quantity": "reaction energy", "definition": "The energy of the products apart less that of the reactants apart. It's negative where the step releases energy. The surface after was relaxed from this path's end, and may not be in its lowest form.", "eV": {"r²SCAN+rVV10": 0.52, "HSE06-D3(BJ)": 0.56, "rev-vdW-DF2": 0.43, "RPBE": 0.56, "ωB97M-V": 0.53}, "agreement": "The slab's 4 methods with dispersion agree on the sign, and span 0.13 eV, or 25% of r²SCAN+rVV10's value. RPBE, without dispersion, has the same sign as r²SCAN+rVV10."}, {"quantity": "reaction energy before anything leaves", "definition": "The energy of the path's end less that of the reactants apart.", "eV": {"r²SCAN+rVV10": 0.09, "HSE06-D3(BJ)": 0.14, "rev-vdW-DF2": 0.2, "RPBE": 1.19, "ωB97M-V": 0.16}, "agreement": "The slab's 4 methods with dispersion agree on the sign, and span 0.11 eV. RPBE, without dispersion, has the same sign as r²SCAN+rVV10."}, {"quantity": "desorption energy of what leaves", "definition": "The energy of the products apart less that of the path's end. It includes the surface's relaxation afterwards, and no barrier to it was searched for.", "eV": {"r²SCAN+rVV10": 0.44, "HSE06-D3(BJ)": 0.42, "rev-vdW-DF2": 0.23, "RPBE": -0.63, "ωB97M-V": 0.37}, "agreement": "The slab's 4 methods with dispersion agree on the sign, and span 0.21 eV, or 48% of r²SCAN+rVV10's value. RPBE, without dispersion, has the opposite sign to r²SCAN+rVV10."}, {"quantity": "reaction energy once the surface has settled", "definition": "The same equation's energy, with the surface after in the lowest form that a separate search found for the ligand on that atom. It was relaxed by DFT, at a cutoff of 570 eV throughout, and no path to it was calculated. This record's doubts don't cover that form.", "eV": {"r²SCAN+rVV10": 0.33, "rev-vdW-DF2": 0.32, "RPBE": 0.47, "HSE06-D3(BJ)": 0.36, "ωB97M-V": 0.37}, "agreement": "The slab's 4 methods with dispersion agree on the sign, and span 0.05 eV, or 15% of r²SCAN+rVV10's value. RPBE, without dispersion, has the same sign as r²SCAN+rVV10."}], "rate_constants": {"about": "log₁₀ of rates in s⁻¹ over one saddle at one site, by harmonic transition-state theory. Each takes its method's energies, and r²SCAN+rVV10's quantum vibrations of the atoms that the zero-point terms cover, with those under 50 cm⁻¹ raised to that. The spread is that of the methods with dispersion. It isn't the whole error, since tunnelling, other paths, anharmonic motion and the other atoms' entropy are left out. None is given where a barrier is too low for the theory, or from a molecule that the method binds by under 3kT. They haven't been checked against measurements, and aren't rates of growth or etching.", "tables": [{"of": "From the adsorbed complex over saddle 2. The molecule can desorb instead, so this doesn't rank gases by how readily they react. The products lie above this saddle, so the whole step can be far slower.", "rates": [{"celsius": 150, "log10_per_second": {"r²SCAN+rVV10": 4.0, "HSE06-D3(BJ)": 2.7, "rev-vdW-DF2": 3.8, "RPBE": null, "ωB97M-V": 2.2}, "spread_in_decades": 1.8}, {"celsius": 250, "log10_per_second": {"r²SCAN+rVV10": 5.5, "HSE06-D3(BJ)": 4.5, "rev-vdW-DF2": 5.3, "RPBE": null, "ωB97M-V": 4.1}, "spread_in_decades": 1.4}, {"celsius": 350, "log10_per_second": {"r²SCAN+rVV10": 6.6, "HSE06-D3(BJ)": 5.7, "rev-vdW-DF2": 6.4, "RPBE": null, "ωB97M-V": 5.4}, "spread_in_decades": 1.2}]}, {"of": "Backwards from intermediate 2 over saddle 1. The molecule can desorb instead, so this doesn't rank gases by how readily they react.", "rates": [{"celsius": 150, "log10_per_second": {"r²SCAN+rVV10": 10.9, "HSE06-D3(BJ)": 10.8, "rev-vdW-DF2": 10.8, "RPBE": null, "ωB97M-V": 11.1}, "spread_in_decades": 0.3}, {"celsius": 250, "log10_per_second": {"r²SCAN+rVV10": 11.3, "HSE06-D3(BJ)": 11.2, "rev-vdW-DF2": 11.2, "RPBE": null, "ωB97M-V": 11.5}, "spread_in_decades": 0.3}, {"celsius": 350, "log10_per_second": {"r²SCAN+rVV10": 11.5, "HSE06-D3(BJ)": 11.5, "rev-vdW-DF2": 11.5, "RPBE": null, "ωB97M-V": 11.7}, "spread_in_decades": 0.2}]}]}, "notes": ["Where two minima follow each other on the path, the saddle between them wasn't located. They can differ in conformation or in bonding."], "states": {"about": "All of these are r²SCAN+rVV10's, unless a key names another method. An atom's number is its place in the cell, and a bonded neighbour is any atom within about 1.3 times the sum of the covalent radii, which at a saddle can be a mere contact. Energies count from the surface before the step, with any arriving gas far away. An imaginary wavenumber is from DFT's curvature along a direction that the optimiser's model gave, so its size is a lower limit. Stiff vibrations are the harmonic ones above 1300 cm⁻¹, of the atoms around the reacting bonds alone. A slab's gap and edges are those of the whole thin slab at its k-points, surface states and underside included, so they aren't the material's own. Where a molecule has no bound empty level, its LUMO is a state of its box. The dipole is the whole cell's, and is positive where its positive end is on top.", "in_order": [{"state": "the surface before the step", "is": "a minimum", "lengths_Å": {"Cl63–Zn21": 2.29}, "bonded_neighbours_Å": {"Zn21": "Cl45 2.27, Cl48 2.27, Cl63 2.29, Cl62 2.31", "Cl63": "Zn11 2.29, Zn21 2.29"}, "bader_charges_e": {"Zn21": 1.19, "Cl63": -0.59}, "gap_eV": {"r²SCAN+rVV10": 3.82, "HSE06-D3(BJ)": 4.74}, "band_edges_from_the_vacuum_eV": {"r²SCAN+rVV10": {"highest_filled": -7.2, "lowest_empty": -3.38}, "HSE06-D3(BJ)": {"highest_filled": -7.83, "lowest_empty": -3.09}}, "dipole_e_Å": 0.49}, {"state": "the arriving gas", "is": "a molecule of ZnC₄H₁₀", "lengths_Å": {"Zn73–C74": 1.93}, "bonded_neighbours_Å": {"Zn73": "C74 1.93, C81 1.93", "C74": "H76 1.10, H77 1.10, C75 1.53, Zn73 1.93"}, "bader_charges_e": {"Zn73": 0.78, "C74": -0.31}, "homo_lumo_gap_eV": {"r²SCAN+rVV10": 5.2, "HSE06-D3(BJ)": 5.56}}, {"state": "the adsorbed complex", "is": "a minimum off the path, the lowest that was found with the gas whole, which may lie at another site", "energy_eV": -0.54, "lengths_Å": {"Zn73–C74": 1.94, "Zn73–Cl45": 3.23, "Zn73–Cl60": 3.28}, "bonded_neighbours_Å": {"Cl45": "Zn21 2.27, Zn15 2.30", "Cl60": "Zn16 2.29, Zn9 2.32", "Zn73": "C74 1.94, C81 1.94", "C74": "H77 1.10, H76 1.10, C75 1.53, Zn73 1.94"}, "bader_charges_e": {"Cl45": -0.6, "Cl60": -0.6, "Zn73": 0.79, "C74": -0.31, "sum over the atoms from the gas": -0.01}, "gap_eV": {"r²SCAN+rVV10": 2.2, "HSE06-D3(BJ)": 3.0}, "dipole_e_Å": 0.46}, {"state": "the path's start", "is": "a minimum", "energy_eV": -0.47, "lengths_Å": {"C74–Zn21": 4.23, "Zn73–Cl63": 3.64, "Zn73–C74": 1.93, "Cl63–Zn21": 2.29}}, {"state": "saddle 1", "is": "a saddle", "energy_eV": 0.02, "lengths_Å": {"C74–Zn21": 2.31, "Zn73–Cl63": 2.6, "Zn73–C74": 2.04, "Cl63–Zn21": 2.71}, "angles_deg": {"Zn73–C74–Zn21": 74, "Cl63–Zn21–C74": 78, "C74–Zn73–Cl63": 85, "Zn21–Cl63–Zn73": 59}, "imaginary_wavenumber_per_cm": 23, "bonded_neighbours_Å": {"Zn21": "C74 2.31, Cl62 2.34, Cl45 2.36, Cl48 2.39, Cl63 2.71", "Cl63": "Zn11 2.23, Zn73 2.60, Zn21 2.71", "Zn73": "C81 1.93, C74 2.04, Cl63 2.60", "C74": "H77 1.09, H76 1.09, C75 1.55, Zn73 2.04, Zn21 2.31"}, "bader_charges_e": {"Zn21": 1.14, "Cl63": -0.64, "Zn73": 0.85, "C74": -0.41}, "gap_eV": {"r²SCAN+rVV10": 3.36, "HSE06-D3(BJ)": 4.14}, "dipole_e_Å": 0.95}, {"state": "intermediate 1", "is": "a minimum", "energy_eV": 0.0, "lengths_Å": {"C74–Zn21": 2.16, "Zn73–Cl63": 2.4, "Zn73–C74": 2.15, "Cl63–Zn21": 3.37}}, {"state": "intermediate 2", "is": "a minimum", "energy_eV": -0.16, "lengths_Å": {"C74–Zn21": 2.1, "Zn73–Cl63": 2.33, "Zn73–C74": 2.2, "Cl63–Zn21": 4.15}, "bonded_neighbours_Å": {"Zn21": "C74 2.10, Cl62 2.34, Cl48 2.34, Cl45 2.35", "Cl63": "Zn11 2.27, Zn73 2.33", "Zn73": "C81 1.95, C74 2.20, Cl63 2.33", "C74": "H76 1.09, H77 1.10, C75 1.53, Zn21 2.10, Zn73 2.20"}, "bader_charges_e": {"Zn21": 1.03, "Cl63": -0.62, "Zn73": 0.87, "C74": -0.42}, "gap_eV": {"r²SCAN+rVV10": 3.15, "HSE06-D3(BJ)": 3.94}, "dipole_e_Å": 0.76}, {"state": "saddle 2", "is": "a saddle", "energy_eV": 0.12, "lengths_Å": {"C74–Zn21": 1.99, "Zn73–Cl63": 2.21, "Zn73–C74": 3.11, "Cl63–Zn21": 3.57}, "angles_deg": {"Zn73–C74–Zn21": 74, "Cl63–Zn21–C74": 63, "C74–Zn73–Cl63": 71, "Zn21–Cl63–Zn73": 62}, "imaginary_wavenumber_per_cm": 28, "bonded_neighbours_Å": {"Zn21": "C74 1.99, Cl45 2.41, Cl62 2.42, Cl48 2.43", "Cl63": "Zn73 2.21, Zn11 2.30", "Zn73": "C81 1.93, Cl63 2.21", "C74": "H76 1.09, H77 1.09, C75 1.53, Zn21 1.99"}, "bader_charges_e": {"Zn21": 0.97, "Cl63": -0.57, "Zn73": 0.9, "C74": -0.3}, "gap_eV": {"r²SCAN+rVV10": 3.27, "HSE06-D3(BJ)": 4.06}, "dipole_e_Å": 0.8}, {"state": "intermediate 3", "is": "a minimum", "energy_eV": 0.08, "lengths_Å": {"C74–Zn21": 1.96, "Zn73–Cl63": 2.22, "Zn73–C74": 3.8, "Cl63–Zn21": 3.36}, "other_bonds_since_the_reactants": "Cl45–Zn73 formed"}, {"state": "the path's end", "is": "a minimum", "energy_eV": 0.09, "lengths_Å": {"C74–Zn21": 1.98, "Zn73–Cl63": 2.23, "Zn73–C74": 3.58, "Cl63–Zn21": 3.15}, "bonded_neighbours_Å": {"Zn21": "C74 1.98, Cl48 2.43, Cl62 2.43, Cl45 2.49", "Cl63": "Zn73 2.23, Zn11 2.30", "Zn73": "C81 1.93, Cl63 2.23", "C74": "H77 1.09, H76 1.09, C75 1.52, Zn21 1.98"}, "bader_charges_e": {"Zn21": 0.99, "Cl63": -0.58, "Zn73": 0.92, "C74": -0.28}, "gap_eV": {"r²SCAN+rVV10": 2.92, "HSE06-D3(BJ)": 3.72}, "dipole_e_Å": 0.7}, {"state": "the surface after the step", "is": "a minimum", "lengths_Å": {"C74–Zn21": 1.96}, "bonded_neighbours_Å": {"Zn21": "C74 1.96, Cl48 2.37, Cl45 2.41, Cl62 2.44", "C74": "H77 1.09, H76 1.10, C75 1.53, Zn21 1.96"}, "bader_charges_e": {"Zn21": 0.99, "C74": -0.27}, "gap_eV": {"r²SCAN+rVV10": 2.76, "HSE06-D3(BJ)": 3.56}, "band_edges_from_the_vacuum_eV": {"r²SCAN+rVV10": {"highest_filled": -6.21, "lowest_empty": -3.45}, "HSE06-D3(BJ)": {"highest_filled": -6.73, "lowest_empty": -3.17}}, "dipole_e_Å": 0.38, "other_bonds_since_the_reactants": "Zn11–Cl36 formed"}, {"state": "the leaving gas", "is": "a molecule of ZnC₂H₅Cl", "lengths_Å": {"Zn73–Cl63": 2.08}, "stiff_vibrations_per_cm": [1447, 3021, 3065], "bonded_neighbours_Å": {"Cl63": "Zn73 2.08", "Zn73": "C81 1.91, Cl63 2.08"}, "bader_charges_e": {"Cl63": -0.61, "Zn73": 0.89}, "homo_lumo_gap_eV": {"r²SCAN+rVV10": 6.1, "HSE06-D3(BJ)": 6.57}}]}, "structures": {"about": "Positions in Å of the reacting groups and the atoms that hold them, with the vacuum along +z. The minima and saddles are r²SCAN+rVV10's. The slab is periodic in its plane, so two bonded atoms may be printed a cell apart.", "the path's start": "Zn11 12.55 8.01 14.49; Zn21 11.67 11.72 14.51; Cl45 13.81 12.44 14.25; Cl48 10.81 11.51 12.43; Cl62 10.34 13.32 15.50; Cl63 11.79 9.78 15.73; Zn73 14.09 11.54 17.95; C74 13.33 13.31 18.07; C75 14.32 14.41 17.67; H76 12.99 13.47 19.10; H77 12.43 13.38 17.45; H78 14.66 14.28 16.64; H79 15.21 14.40 18.30; H80 13.88 15.41 17.74; C81 14.95 9.82 17.86; C82 15.79 9.65 16.59; H83 14.20 9.03 17.93; H84 15.59 9.69 18.74; H85 16.56 10.41 16.50; H86 15.17 9.72 15.69; H87 16.29 8.68 16.54", "saddle 1": "Zn11 12.43 7.86 14.37; Zn21 11.55 12.08 15.35; Cl45 13.73 12.50 14.55; Cl48 10.84 11.78 13.09; Cl62 10.20 13.96 15.72; Cl63 11.54 9.40 15.73; Zn73 13.12 10.94 17.11; C74 11.41 11.91 17.65; C75 11.38 11.01 18.91; H76 10.40 11.87 17.25; H77 11.59 12.95 17.94; H78 12.30 11.05 19.50; H79 11.19 9.96 18.66; H80 10.57 11.34 19.57; C81 14.78 10.11 17.65; C82 15.79 9.85 16.53; H83 14.49 9.17 18.13; H84 15.23 10.73 18.43; H85 16.13 10.78 16.09; H86 15.36 9.25 15.73; H87 16.67 9.31 16.90", "saddle 2": "Zn11 12.58 7.64 14.21; Zn21 11.32 12.28 15.58; Cl45 13.53 12.63 14.69; Cl48 10.69 12.09 13.24; Cl62 10.17 14.39 15.89; Cl63 11.53 8.74 15.94; Zn73 13.27 9.93 16.56; C74 10.68 11.50 17.29; C75 11.55 11.18 18.51; H76 10.04 10.65 17.05; H77 10.02 12.32 17.57; H78 12.29 11.96 18.71; H79 12.10 10.23 18.43; H80 10.94 11.07 19.41; C81 14.95 10.63 17.22; C82 16.09 9.61 17.36; H83 14.71 11.08 18.18; H84 15.23 11.44 16.54; H85 16.36 9.17 16.40; H86 15.83 8.80 18.04; H87 16.98 10.11 17.76", "the path's end": "Zn11 12.44 7.78 14.25; Zn21 11.41 12.42 15.73; Cl45 13.69 12.55 14.73; Cl48 10.75 12.10 13.41; Cl62 10.00 14.38 15.96; Cl63 11.78 9.29 15.85; Zn73 13.88 9.83 16.36; C74 11.32 11.98 17.65; C75 12.55 11.51 18.42; H76 10.49 11.29 17.80; H77 11.00 12.94 18.06; H78 13.45 12.08 18.17; H79 12.76 10.44 18.27; H80 12.41 11.60 19.50; C81 15.64 10.17 17.05; C82 16.58 8.96 17.12; H83 15.47 10.59 18.05; H84 16.06 10.97 16.44; H85 16.79 8.56 16.13; H86 16.16 8.15 17.72; H87 17.53 9.25 17.57"}, "notes_on_the_results": {"doubts": ["Another proposed path, which might be lower, came to nothing in DFT. The path has a hump, at which no saddle was found.", "At saddle 2 none of the step's own bonds is clearly forming or breaking: each is either well beyond a bond's length or little changed by the unstable mode, in which Zn73 moves most. So it's either a very loose saddle or that of another motion on the way, such as a group's turning. Values that rest on it are this path's, and a better path may lie lower.", "DFT also converged a saddle 0.31 eV lower, on a proposed path that it didn't follow. That may belong to only a part of the step or lead to a poorer product, or the barrier may be that much lower.", "This path leaves the surface 0.19 eV above its lowest form, so its reaction energy, and any rise to its products, overstate what the exchange has to cost."]}, "run_times": ["search for a molecule's low forms with the learned potential OrbMol-v2, 2 runs (9 to 15 atoms): 14 to 43 s each on 8 vCPUs (AMD EPYC).", "search for the step's paths with the learned potential PET-MAD and D3(BJ) (87 atoms): 4,407 s on 16 vCPUs (AMD EPYC).", "r²SCAN+rVV10 relaxation, with the learned potential PET-MAD choosing the steps, 11 runs (72 to 87 atoms): 28 to 347 s each on 16 vCPUs (AMD EPYC, Intel Xeon).", "r²SCAN+rVV10 single point, with a search for lower electronic states, 18 runs (72 to 87 atoms): 53 to 227 s each on 16 vCPUs (AMD EPYC, AMD EPYC 9755, AMD EPYC 9R45, Intel Xeon, Intel Xeon 6975P-C, Intel Xeon Platinum 8488C).", "r²SCAN+rVV10 relaxation of a molecule in the DFT code, with the learned potential PET-MAD choosing the steps, 3 runs (9 to 15 atoms): 23 to 57 s each on 8 vCPUs (AMD EPYC, Intel Xeon).", "r²SCAN+rVV10 single point of a molecule in the DFT code, with a search for lower electronic states, 5 runs (9 to 15 atoms): 29 to 80 s each on 8 vCPUs (AMD EPYC, Intel Xeon).", "r²SCAN+rVV10 search for saddles and their ends in the DFT code, with the learned potential PET-MAD choosing the steps (87 atoms): 10,143 s on 16 vCPUs (AMD EPYC).", "rev-vdW-DF2 single point of a molecule in the DFT code, with a search for lower electronic states, 4 runs (9 to 15 atoms): 24 to 42 s each on 8 vCPUs (AMD EPYC, Intel Xeon).", "RPBE single point of a molecule in the DFT code, with a search for lower electronic states, 4 runs (9 to 15 atoms): 14 to 23 s each on 8 vCPUs (AMD EPYC, Intel Xeon).", "HSE06-D3(BJ) single point of a molecule in the DFT code, with a search for lower electronic states, 2 runs (9 to 15 atoms): 24 to 32 s each on 8 vCPUs (AMD EPYC).", "ωB97M-V single point of a molecule in the DFT code, with a search for lower electronic states, 2 runs (9 to 15 atoms): 94 to 116 s each on 8 vCPUs (AMD EPYC, Intel Xeon).", "rev-vdW-DF2 single point, with a search for lower electronic states, 4 runs (72 to 87 atoms): 39 to 199 s each on 16 vCPUs (AMD EPYC, Intel Xeon).", "RPBE single point, with a search for lower electronic states, 4 runs (72 to 87 atoms): 20 to 161 s each on 16 vCPUs (AMD EPYC, Intel Xeon).", "HSE06-D3(BJ) single point, with a search for lower electronic states, 2 runs (72 to 78 atoms): 343 to 589 s each on 16 vCPUs (Intel Xeon).", "ωB97M-V single point, with a search for lower electronic states, 2 runs (72 to 78 atoms): 1,362 to 2,330 s each on 16 vCPUs (Intel Xeon).", "rev-vdW-DF2 single points on 5 structures in the DFT code, with a search for lower electronic states (87 atoms): 354 s on 16 vCPUs (Intel Xeon).", "RPBE single points on 5 structures in the DFT code, with a search for lower electronic states (87 atoms): 251 s on 16 vCPUs (Intel Xeon).", "HSE06-D3(BJ) single points on 5 structures in the DFT code, with a search for lower electronic states (87 atoms): 95 s on one H100.", "ωB97M-V single points on 5 structures in the DFT code, with a search for lower electronic states (87 atoms): 209 s on one H100.", "r²SCAN+rVV10 force constants by finite differences in the DFT code, 7 runs (72 to 87 atoms): 291 to 1,867 s each on 16 vCPUs (AMD EPYC, Intel Xeon).", "r²SCAN+rVV10 force constants by finite differences in the DFT code, 2 runs (9 to 15 atoms): 108 to 380 s each on 8 vCPUs (AMD EPYC, Intel Xeon).", "HSE06-D3(BJ) single point, with a search for lower electronic states, 2 runs (72 to 87 atoms): 16 to 21 s each on one H100.", "ωB97M-V single point, with a search for lower electronic states (87 atoms): 36 s on one H100.", "search for bound states with the learned potential PET-MAD and D3(BJ) (87 atoms): 160 s on 16 vCPUs (Intel Xeon).", "ωB97M-V single point, with a search for lower electronic states (72 atoms): 36 s on one H200.", "search for low forms with the learned potential PET-MAD and D3(BJ) (78 atoms): 734 s on 16 vCPUs (AMD EPYC).", "r²SCAN+rVV10 relaxation of a molecule in the DFT code, with the learned potential OrbMol-v2 choosing the steps, 2 runs (9 to 15 atoms): 18 to 21 s each on 16 vCPUs (AMD EPYC).", "HSE06-D3(BJ) single point of a molecule in the DFT code, with a search for lower electronic states, 2 runs (9 to 15 atoms): 13 to 14 s each on one H200.", "ωB97M-V single point of a molecule in the DFT code, with a search for lower electronic states, 2 runs (9 to 15 atoms): 20 to 21 s each on one H200."]}